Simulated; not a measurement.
{"formula": "Y8Sn3GeTe4", "space_group": "R-3m", "property": "Mössbauer parameters", "of": {"nucleus": "119Sn"}, "method": {"name": "r²SCAN+rVV10", "program": "dft", "known_error": "In our tests its isomer shifts missed 27 measured ones by 0.12 mm/s on average, and its splittings were typically a quarter off, and too large for tin(II)."}, "notes": ["The parameters are for atoms at rest. Velocities are for the γ ray of 23.87 keV. The splitting has the sign of eQVzz, for the excited level's tabulated quadrupole moment Q of −132 mb (Stone, IAEA, INDC(NDS)-0833, 2021).", "The isomer shift is against CaSnO₃ or SnO₂, from the density at the nucleus by a straight line that is fitted to the measured shifts of 27 sites. How well it ranks similar crystals hasn't been tested.", "Spin–orbit coupling is left out, which can move the gradients at and beside Sn and Te. In our tests it moved some heavy elements' by next to nothing, and Bi's in Bi₂Se₃ by over half."], "caution": "The crystal's structure or ground state is in some doubt; see the notes after the results.", "values": {"sites": {"Sn": {"isomer_shift_mm_per_s": 1.89, "quadrupole_splitting_mm_per_s": -0.17, "Vzz_1e21_V_per_m2": 1.96, "asymmetry": 0.58, "Vzz_axis": "at 25° to its shortest bond (to Y)"}}}, "structure": {"cell": {"a": 8.687, "c": 21.457}, "sites": [["Y", "6c", 0, 0, 0.2455], ["Y", "18h", 0.1621, 0.8379, 0.5763], ["Sn", "9d", 0.5, 0, 0.5], ["Ge", "3b", 0, 0, 0.5], ["Te", "3a", 0, 0, 0], ["Te", "9e", 0.5, 0, 0]], "relaxed_in": "r²SCAN+rVV10", "starting_structure": "a calculated one from the Alexandria database"}, "ground_state": {"method": "r²SCAN+rVV10", "program": "dft", "energy_above_hull_meV_per_atom": 16, "magnetic_order": "none"}, "notes_on_the_results": {"notes": ["At Sn, a coarser mesh of k-points changes the quadrupole splitting by 0.03 mm/s.", "By Löwdin's projections, Sn's valence shell holds 1.38 s and 3.39 p electrons, of which the p orbital along the axis of Vzz holds 1.10 electrons, and the two across it 1.14 each on average. These counts move charge from anions to cations, so they compare only between sites with like neighbours, and to about 0.03 electron. In our tests an imbalance of under 0.2 electron followed the gradient poorly. In a few test crystals an s electron was worth about +3.6 mm/s of shift, and a p electron −0.4.", "The remaining notes are on the crystal's structure and ground state.", "The ground state's bands, in r²SCAN+rVV10, touch or overlap only slightly, and that functional can close a real gap."]}, "run_times": {"this_property": ["r²SCAN+rVV10 single point with electric field gradients, 2 runs (16 atoms): 14 s (6×6×6 k-mesh) and 20 s (432 k-points) on 16 vCPUs (AMD EPYC).", "r²SCAN+rVV10 single point (16 atoms, 8×8×8 k-mesh): 36 s on 16 vCPUs (AMD EPYC).", "Together these used 19 vCPU-minutes."]}}